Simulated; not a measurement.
{"formula": "K2Rh2NpSe6", "space_group": "C2/m", "property": "Bader charges", "method": {"name": "r²SCAN+rVV10, with Bader's analysis of the density", "program": "our DFT code", "known_error": "In our tests on over 100 crystals, our DFT code's and VASP's mean charges of an element differed by 0.01 e in the median, and by about 0.3 e at most, in perchlorates, where our DFT code's match a calculation with all the electrons."}, "notes": ["A Bader charge is not an oxidation state: in a salt it's usually smaller, and in an alloy it also counts how the atoms share the space.", "Our own script averages the atoms' charges, and gives any maximum of the density on a bond between two like atoms of a non-metal or metalloid to those atoms.", "The values leave out spin–orbit coupling.", "The remaining notes are on the crystal's structure and ground state.", "A partly filled 5f shell has several states in r²SCAN, and a calculation can end in one that is up to 0.1 eV per atom above the lowest, with another gap and another ranking of the magnetic orders.", "The ground state's moments on neptunium are the spins alone, without the orbital moments that spin–orbit coupling brings. The real moments on neptunium, and their order, may be quite different, or they may vanish.", "r²SCAN puts the filled 5f levels of neptunium too high and the empty ones too low, so the real gap may be much wider than r²SCAN's.", "With spin–orbit coupling a gap in r²SCAN+rVV10 is usually too narrow, so it needn't be nearer the real one than the gap without.", "r²SCAN+rVV10 can choose the wrong magnetic order, or give one to a crystal that really has none."], "caution": "The crystal's structure or ground state is in some doubt; see the notes after the results.", "structure": {"cell": {"a": 6.364, "b": 11.247, "c": 8.1, "beta": 103.65}, "sites": [["K", "4g", 0, 0.1554, 0], ["Rh", "4h", 0, 0.3338, 0.5], ["Np", "2c", 0, 0, 0.5], ["Se", "4i", 0.3152, 0, 0.3079], ["Se", "8j", 0.2395, 0.1841, 0.6888]], "relaxed_in": "r²SCAN+rVV10", "starting_structure": "a calculated one from the Alexandria database"}, "values": {"mean_charges_e": {"K": 0.8, "Rh": 0.35, "Np": 1.83, "Se": -0.69}, "mean_basin_volumes_Å3": {"K": 22.1, "Rh": 15.5, "Np": 19.9, "Se": 30.5}}, "ground_state": {"method": "r²SCAN+rVV10", "program": "our DFT code", "energy_above_hull_meV_per_atom": 31, "magnetic_order": "antiferromagnetic"}, "notes_on_the_results": {"notes": ["The remaining notes are on the crystal's structure and ground state.", "The ground state's band edges weren't searched for again with spin–orbit coupling, so its gap with that may be too wide."]}, "run_times": {"this_property": ["Our DFT code, r²SCAN+rVV10 single point with Bader charges (22 atoms, 72 k-points, spin-polarised): 1.8 min on 16 vCPUs (Intel Xeon)."]}}